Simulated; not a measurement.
{"formula": "Co2Cu", "space_group": "P-3m1", "property": "plasma frequency and Fermi velocity", "method": {"name": "r²SCAN", "program": "The DFT code and BoltzTraP2 26.3.1", "known_error": "In our tests on 28 metals, its plasma frequencies missed the measured ones by 13% in the median and were mostly too high, most of all in the magnets Fe and FeSn, at 1.7 and 2.6 times the measured."}, "notes": ["BoltzTraP2 interpolated the bands from 619 irreducible k-points. The sums over the Fermi surface are at 300 K, without spin–orbit coupling. The plasma frequency is Drude's, unscreened. All electrons are taken to have one mean free path λ, which isn't calculated. Correlations that make electrons heavier are left out.", "These are the figures of the magnetic order that is given, and can change much with that order.", "The remaining notes are on the crystal's structure and ground state.", "r²SCAN puts the magnetic metals Cr, Fe and Co too low in energy beside many of their compounds, so one that has been made can seem unstable, most of all where that element is among its competing phases.", "r²SCAN can give a metal moments that are too large, or that the real one lacks, and can choose the wrong order."], "structure": {"cell": {"a": 2.482, "c": 6.177}, "sites": [["Co", "2d", "1/3", "2/3", 0.3419], ["Cu", "1a", 0, 0, 0]], "relaxed_in": "r²SCAN", "starting_structure": "a calculated one from the Alexandria database"}, "values": {"plasma_frequency_eV": 7.04, "rms_fermi_velocity_1e5_m_per_s": 6.45, "resistivity_times_mean_free_path_1e-16_ohm_m2": 7.68, "lowest_plasma_frequency_eV": 6.65, "highest_plasma_frequency_eV": 7.22, "resistivity_times_mean_free_path_along_best_axis_1e-16_ohm_m2": 7.11, "resistivity_times_mean_free_path_along_worst_axis_1e-16_ohm_m2": 9.16, "spin_polarisation_of_current_percent": 59}, "ground_state": {"method": "r²SCAN", "program": "dft", "energy_above_hull_meV_per_atom": 90, "magnetic_order": "ferromagnetic"}, "notes_on_the_results": {"notes": ["The plasma frequency is 7.22 eV in the ab plane and 6.65 along c, with a root mean square of 7.04.", "The resistivity times λ is 7.11 × 10⁻¹⁶ Ω m² in the ab plane and 9.16 along c, with a harmonic mean of 7.68.", "The mean plasma frequency is 6.28 eV for the majority spin and 3.17 eV for the minority spin, which add in squares. In these sums the two spins have 0.14 and 0.36 states per eV and atom, with root-mean-square velocities of 11.1 and 3.40 × 10⁵ m/s. With one relaxation time, the current's spin polarisation is 59%, in favour of the majority spin."]}, "run_times": {"this_property": ["r²SCAN single point with band energies, 3 runs (3 atoms, 7,056 k-points, spin-polarised): from 9 s (bands at 290 k-points) to 13 s (bands at 619 k-points) on 16 vCPUs (AMD EPYC), summing to 33 s.", "BoltzTraP2, band interpolation and Boltzmann transport, 2 runs (3 atoms, 8 bands): 15 s (290 irreducible k-points) and 17 s (619 irreducible k-points) on 4 vCPUs (AMD EPYC).", "Together these used 11 vCPU-minutes."]}}